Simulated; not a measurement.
{"formula": "SrAu2Sn2", "space_group": "P4/nmm", "property": "surface energy and work function", "of": {"face": "(0 0 1)", "terminations": ["Sr, with Sn at 1.25 Å beneath it as cut", "Au, with 2 Sn at 1.53 Å beneath it as cut"]}, "method": {"name": "r²SCAN on a slab", "program": "dft", "known_error": "In our r²SCAN tests, work functions were 0.2 eV too low on average and up to 0.7 (37 faces of 16 crystals), and five elements' mean surface energies within 21% of measurement; compounds' are untested."}, "notes": ["The surface stress is rough: in our test on one face of a metal, it went from 0.8 to 1.9 N/m with the mesh and the thickness.", "The cut breaks 17.9 Sr–Au (3.63 Å), 17.9 Sr–Sn (3.79 Å) and 4.5 Au–Sn (2.68 Å) bonds per nm², for the two new faces together.", "The slab's two sides differ, so its energy and stress are their means, and any pair of numbers is in the order of the terminations.", "The slab is bare and stoichiometric. A learned potential (PET-OMat) chose its cut and starting positions, from which r²SCAN relaxed it, with its middle held. A reconstruction may have been missed, and no other thickness was tried.", "The values leave out spin–orbit coupling."], "values": {"mean_surface_energy_J_per_m2": 0.87, "work_function_eV": [2.45, 4.59], "mean_tensile_surface_stress_averaged_over_directions_N_per_m": -0.3, "outer_atoms_move_out_from_slab_middle_A": [{"Sr": -0.38}, {"Au": -0.2}]}, "structure": {"origin_choice": 2, "cell": {"a": 4.723, "c": 11.295}, "sites": [["Sr", "2c", 0.25, 0.25, 0.2379], ["Au", "2a", 0.75, 0.25, 0], ["Au", "2c", 0.25, 0.25, 0.6355], ["Sn", "2b", 0.75, 0.25, 0.5], ["Sn", "2c", 0.25, 0.25, 0.8729]], "relaxed_in": "r²SCAN", "starting_structure": "a calculated one from the Materials Project", "slab": {"atoms": 10, "thickness_A": 11.3, "surface_cell": {"a": 4.72, "b": 4.72, "gamma": 90.0}}}, "ground_state": {"method": "r²SCAN", "program": "dft", "energy_above_hull_meV_per_atom": 0, "magnetic_order": "none"}, "notes_on_the_results": {"notes": ["Another cut of this face gives 0.84 J/m², as the mean of its two sides.", "Another cut of this face gives 0.85 J/m²."]}, "run_times": {"this_property": ["The learned potential PET-OMat, first guess at the structure, which DFT may not use (10 atoms): 9 s on 4 vCPUs (AMD EPYC).", "The learned potential PET-OMat, screening and relaxations of candidate slabs, 3 runs (at most 112 atoms): from 57 s (1 face) to 8.0 min (13 faces) on 16 vCPUs, summing to 10 min.", "r²SCAN relaxation in a fixed cell, 5 runs (cell with vacuum): from 22 s (10 atoms, 64 k-points, 4 steps) to 2.0 min (40 atoms, 18 k-points, 10 steps) on 16 vCPUs (AMD EPYC), summing to 4.8 min.", "r²SCAN single point, 6 runs: from 18 s (10 atoms, 840 k-points) to 80 s (40 atoms, 45 k-points, cell with vacuum) on 16 vCPUs (AMD EPYC), summing to 4.3 min.", "r²SCAN single point, 3 runs: from 30 s (10 atoms, 144 k-points, cell with vacuum) to 59 s (10 atoms, 864 k-points) on 4 vCPUs, summing to 2.2 min.", "Together these used 5.3 vCPU-hours.", "These runs were for 5 cuts of its faces together."]}}